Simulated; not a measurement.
{"property": "core-level binding energies and their shifts (XPS)", "surface": "dried amorphous SiO₂, with strained, exposed Si and 1.4 free OH per nm²", "species": "ZrCl4 (zirconium tetrachloride), adsorbed whole. Its Zr is bonded to 1 O of the surface. It accepts 1 hydrogen bond.", "structure_from": "r²SCAN+rVV10 in our DFT code relaxed it, after a search with a learned potential. It's the lowest structure found in which the adsorbate stays whole, but the search also met a lower product of a reaction. In that functional it lies at -1.22 eV from the clean slab and the free adsorbate.", "series": ["Core levels after adsorption of compounds of Zr on dried amorphous SiO₂, with strained, exposed Si and 1.4 free OH per nm², changing the ligands", "Core levels after adsorption of the compounds MCl4 on dried amorphous SiO₂, with strained, exposed Si and 1.4 free OH per nm², changing the central atom M", "Core levels after adsorption of ZrCl4 on amorphous SiO₂, changing how the surface is ended"], "slab": "The slab was cut from a glass that the learned potential PET-MAD-S 1.6 quenched from the melt, and that r²SCAN+rVV10 relaxed to zero stress. Its lower part is held, and the cut bonds there are capped with H or OH. That potential chose which silanols to condense, and annealed the top, and r²SCAN+rVV10 then chose among several forms. Here its cell has 58 O, 29 Si, 8 H, Zr and 4 Cl in all, on 1.45 nm², which makes 0.69 of the added species per nm². This is one patch of 1.5 nm² of one glass, whose sites differ from each other and from other patches'. It has strained small rings, and hollows about 5 Å deep. Its two silanols are a vicinal pair, with no hydrogen bond. One top Si is strongly flattened, and may be unusually reactive. The clean face is metastable, as a rearranged form of a slab of 95 atoms lies about 2.4 eV lower in r²SCAN+rVV10.", "definition": "A binding energy is the energy that takes one electron out of that atom's core shell, with the other electrons relaxed and the nuclei held, as in the main line of an X-ray photoelectron spectrum (XPS). It counts from the clean face's vacuum level, with the substrate's own lines held where they are on the clean face, as spectra are aligned in practice. A measured spectrum counts from the sample's Fermi level, and so lies several eV lower, so it's the distances between the lines here, the substrate's included, that compare with one. A shift is this line less the other, so that a positive one is a higher binding energy. Its initial-state part is the change in the depth of the shell's Kohn–Sham level without a hole, and its final-state part is the rest, which is negative where the hole is better screened. Satellites, multiplets and vibrations are left out.", "method": "Plane-wave PAW DFT in VASP 6.6.1, in r²SCAN, HSE06 and PBEsol, all on that one structure, with a cutoff of 450 eV, real-space projectors, Gaussian smearing of 0.05 eV, the Γ point, and the Coulomb kernel cut off across the vacuum. The PAW files are O, Si_GW, H, Zr_sv and Cl_GW. Each energy is the difference of two self-consistent total energies, with and without the hole (ΔSCF). The hole is spherical and has no spin, and the rest of the core is frozen. The runs have no spin. The electron leaves the slab. Our own classical correction turns the thin slab, with a hole in every cell, into a thick solid with one hole. It treats the hole as a charge in a layered dielectric (after Komsa and Pasquarello, Phys. Rev. Lett. 110, 095505, 2013), whose permittivity is the slab's own answer to a field in r²SCAN. With a hole the bands' fillings are held, with few or no empty bands, so VASP's warnings of too few bands and of their order are expected. The energy is minimised until a step gains under 3 meV, or for at most 16 steps (twice, if those still gain over 30), in PBEsol from the ground state's orbitals, and then in each other functional from the last one's. That aims at the state which grows out of the ground state, though where the hole pulls an empty level down, electrons can drift into it. Charges are Bader's, from critic2, and count the hole's own. They're only a rough guide to a shift, since a hole makes its atom's basin swell, and the border between two atoms of one element moves easily. So a species' gain of Bader electrons overstates what the hole draws from the slab, most of all where its atom is bonded to the surface. A bond here is a distance within about 0.4 Å of the sum of two covalent radii.", "scale": "The calculation gives only differences, so each functional is made to match one measured line of each element, which no shift depends on: Zr 3d5/2 at 178.8 eV from the Fermi level in zirconium (as given by the X-Ray Data Booklet), with HSE06 made to match r²SCAN on ZrCl4 gas instead; Cl 2p3/2 at 207.39 eV in HCl gas (as given by Beach, 1985); O 1s at 539.9 eV in H2O gas (as given by Ozaki et al., 2016); Si 2p3/2 at 107.1 eV in SiH4 gas (our estimate from the 107.3 eV that Ozaki et al., 2016 give for Si 2p, which we take for the doublet's centre). ", "known_errors": "Our lab check was on OH, water and small molecules on oxides, half of them on TiO₂. r²SCAN missed 14 measured shifts between two lines of one element in one sample by 0.30 eV on average, or 11% of their mean size (HSE06 by 0.31 eV and PBEsol by 0.29 eV), and by 1.1 at most, and had the right sign in 14 of the 14 of 0.2 eV or more. It missed 4 distances between lines of unlike elements by 0.34 eV on average, or 0.16% (HSE06 by 0.26 eV and PBEsol by 0.53 eV), and by 0.5 at most. That met our own marks. It had no case like this one, with such a species on this sort of substrate, so these values' errors may be larger. A transition metal's own line in a compound is less sure: r²SCAN missed 6 measured shifts of Ti, Cr, Fe and Co between gases by 0.45 eV on average, or 18% (HSE06 by 0.30 eV). The scale of Zr is set in a metallic crystal, and carries over to other materials less well. On such scales r²SCAN's binding energies of gases were off from measurements by -0.1 to +0.1 eV for Sn, -1.2 to -0.3 eV for Ti, -1.1 to -0.3 eV for Cr, +0.3 to +0.4 eV for Fe and +0.2 to +0.9 eV for Co (at most 0.3%), and no other element was tested. A distance between such a line and another element's has that error too, and shifts between like compounds should be surer. On the molecules by which we chose the PAW files, r²SCAN's shifts differed on average from those of all-electron PySCF, whose whole core relaxes, by 0.05 eV for Zr (2%; 4 molecules; 0.05 eV in the final-state part alone), 0.09 eV for Cl (3%; 7 molecules; 0.03 eV in the final-state part alone), 0.03 eV for O (2%; 8 molecules; 0.05 eV in the final-state part alone) and 0.18 eV for Si (7%; 6 molecules; 0.11 eV in the final-state part alone). In tests on a few insulators and semiconductors, a line moved by 0.03 eV on average and 0.16 at most with the holes twice as far apart, at the same coverage (21 holes, in PBEsol); by 0.03 eV on average and 0.10 at most with a thicker slab (9 holes, in PBEsol); by 0.01 eV on average and 0.08 at most with a finer k-mesh (15 holes, in PBEsol); by 0.03 eV on average and 0.13 at most with a cutoff of 600 eV and exact projectors (9 holes, in r²SCAN). Between our thin slabs of one compound, the distance of the substrate's own lines from each other varies by up to about 0.4 eV (0.7 in SrTiO₃). No shift of a surface species from a free molecule was checked against measurements, and such a one also has the error of the face's vacuum level. The lines are for this coverage, and include the field of the species in the other cells. In three PBEsol tests outside metals, a quarter of the coverage moved a line by 0.14 to 0.37 eV, or 14 to 27% of the species' change to the vacuum level. A line also depends on its structure: bonds 0.02 Å shorter moved one molecule's Hf 4f by 0.22 eV.", "substrate": {"about": "Its own lines are of a hole on one atom near the clean slab's middle, which is only 5 Å under its outermost atoms, moved by their initial-state shifts to the mean of that element's atoms there.", "binding_energy_eV": {"Si 2p3/2": {"r²SCAN": 108.81, "HSE06": 108.85, "PBEsol": 108.57}, "O 1s": {"r²SCAN": 538.17, "HSE06": 538.16, "PBEsol": 538.18}}, "standard_deviation_of_those_atoms'_levels_in_r²SCAN_eV": {"Si": 0.18, "O": 0.16}, "electronic_permittivity_in_the_slab's_middle_in_r²SCAN": 2.3, "change_of_the_vacuum_level_from_the_clean_face's_in_r²SCAN_eV": 0.19}, "lines": [{"line": "Zr 3d5/2", "atom": "Zr1", "which_is": "Zr in ZrCl4, bonded to 4 Cl, and to O of the surface", "atoms_like_it_with_itself": 1, "bond_lengths_ang": {"Cl": [2.33, 2.35, 2.38, 2.38], "surface O": [2.33]}, "height_over_the_clean_face's_outermost_heavy_atom_ang": 0.5, "binding_energy_eV": {"r²SCAN": 188.57, "HSE06": 188.59, "PBEsol": 188.12}, "shifts": [{"from": "free ZrCl4's Zr bonded to 4 Cl", "eV": {"r²SCAN": -0.78, "HSE06": -0.76, "PBEsol": -0.83}, "initial-state_part_in_r²SCAN_eV": -0.04, "final-state_part_in_r²SCAN_eV": -0.74}], "in_r²SCAN": {"bader_charge_without_and_with_the_hole_e": [2.4, 2.33], "species'_gain_of_bader_electrons_with_the_hole": 0.12, "correction_for_the_hole's_images_already_included_eV": 2.38}}, {"line": "Cl 2p3/2", "atom": "Cl2", "which_is": "Cl in ZrCl4, bonded to Zr", "atoms_like_it_with_itself": 4, "bond_lengths_ang": {"Zr": [2.38]}, "height_over_the_clean_face's_outermost_heavy_atom_ang": 0.8, "binding_energy_eV": {"r²SCAN": 204.88, "HSE06": 204.9, "PBEsol": 204.87}, "shifts": [{"from": "free ZrCl4's Cl bonded to Zr", "eV": {"r²SCAN": -1.12, "HSE06": -1.13, "PBEsol": -1.14}, "initial-state_part_in_r²SCAN_eV": -0.42, "final-state_part_in_r²SCAN_eV": -0.7}], "in_r²SCAN": {"bader_charge_without_and_with_the_hole_e": [-0.62, 0.08], "species'_gain_of_bader_electrons_with_the_hole": 0.08, "range_of_the_like_atoms'_initial-state_shifts_from_this_one_eV": [-0.02, 0.1], "correction_for_the_hole's_images_already_included_eV": 2.39}}, {"line": "O 1s", "atom": "O3", "which_is": "surface O bonded to H and Si, and to Zr of the species", "atoms_like_it_with_itself": 1, "bond_lengths_ang": {"H": [0.97], "Si": [1.67], "species Zr": [2.33]}, "height_over_the_clean_face's_outermost_heavy_atom_ang": -0.3, "binding_energy_eV": {"r²SCAN": 539.63, "HSE06": 539.64, "PBEsol": 539.54}, "shifts": [{"from": "the substrate's own line", "eV": {"r²SCAN": 1.46, "HSE06": 1.48, "PBEsol": 1.37}, "initial-state_part_in_r²SCAN_eV": 1.29, "final-state_part_in_r²SCAN_eV": 0.17}], "in_r²SCAN": {"bader_charge_without_and_with_the_hole_e": [-1.48, -0.94], "correction_for_the_hole's_images_already_included_eV": 2.29}}], "agreement_of_the_functionals": {"shifts_whose_sign_they_agree_on": 3, "shifts_whose_sign_they_disagree_on": 0, "their_mean_span": "0.07 eV, or 6% of the shifts' mean size"}, "clean_face's_top_atoms'_binding_energies_in_r²SCAN_eV": ["O bonded to H and Si, 0.3 Å deep: 538.64", "O bonded to 2 Si, 1.6 Å deep: 537.91"], "structure": {"about": "In Å, with z along the outward normal. The atoms with lines are numbered, and the rest of the species and the slab's nearest atoms follow.", "cell_ang": [[12.048, 0.0, 0.0], [-0.184, 12.041, 0.0], [0.0, 0.0, 23.0]], "atoms": ["Zr1 0.00 0.00 0.00", "Cl2 0.35 2.34 0.27", "O3 2.16 0.32 -0.80", "Cl -2.27 0.09 0.69", "Cl -0.34 -1.12 -2.04", "Cl 0.86 -1.39 1.66", "H 2.40 1.25 -0.69", "Si 3.22 -0.64 -1.67", "H -4.26 -0.95 -0.10", "O 2.78 -2.12 -1.13", "O 4.69 -0.09 -1.29", "O 2.97 -0.38 -3.26", "O -0.26 4.91 -1.54", "O -5.12 -1.10 -0.51", "O -1.01 0.84 -4.74", "O 1.35 1.59 -3.87", "O -3.32 -1.65 -3.72", "O 2.13 -3.31 -3.21", "O -5.01 1.51 -1.02"]}, "run_times": ["the ground state of a slab in VASP, in PBEsol and then r²SCAN and then HSE06, with its answer to a field (100 atoms): 658 s on 16 vCPUs (Intel Xeon).", "a core hole of a slab in VASP, in PBEsol and then r²SCAN and then HSE06, 3 runs (100 atoms): 722 to 808 s each on 16 vCPUs (AMD EPYC, Intel Xeon)."]}